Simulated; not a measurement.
{"formula": "SnIrS", "space_group": "P2_1/c", "property": "surface energy and band edges", "of": {"face": "(0 1 0)", "termination": "Sn, with S at 0.09 Å beneath it as cut"}, "method": {"name": "r²SCAN on a slab, with HSE06 for the band edges that are marked so", "program": "dft", "known_error": "In our tests on ten faces, ionisation energies were on average 0.4 eV off in HSE06 and 0.8 in r²SCAN, and up to 1.1 and 1.7 too low (MgO), and seven faces' affinities 0.3 and 0.4 eV off on average, and up to 0.9 and 1.2; the surface energy is untested."}, "notes": ["The band edges given are the crystal's own.", "The surface stress is rough: in our test on one face of a metal, it went from 0.8 to 1.9 N/m with the mesh and the thickness.", "The slab is bare and stoichiometric. A learned potential (PET-OMat) chose its cut and starting positions, from which r²SCAN relaxed it, with its middle held. A reconstruction may have been missed.", "The values leave out spin–orbit coupling."], "caution": "Some of these results are doubtful; see the notes after them.", "structure": {"cell": {"a": 6.211, "b": 6.248, "c": 6.449, "beta": 114.25}, "sites": [["Sn", "4e", 0.1676, 0.1368, 0.3192], ["Ir", "4e", 0.2527, 0.5135, 0.2148], ["S", "4e", 0.3457, 0.6226, 0.6179]], "relaxed_in": "r²SCAN", "starting_structure": "a guess, made by putting other elements into a known structure and scaling its cell", "slab": {"atoms": 36, "thickness_A": 18.7, "surface_cell": {"a": 6.21, "b": 6.45, "gamma": 114.2}}}, "values": {"surface_energy_J_per_m2": 1.4, "ionisation_energy_eV": 4.9, "electron_affinity_eV": 4.55, "ionisation_energy_hse06_eV": 5.13, "electron_affinity_hse06_eV": 4.38, "work_function_eV": 4.9, "gap_at_face_eV": 0.0, "tensile_surface_stress_averaged_over_directions_N_per_m": 0.3, "outer_atoms_move_out_from_slab_middle_A": {"Sn": 0.17}}, "ground_state": {"method": "r²SCAN", "program": "dft", "energy_above_hull_meV_per_atom": 110, "magnetic_order": "none"}, "notes_on_the_results": {"notes": ["The face has states of its own at the Fermi level. Moments or a larger reconstruction could open a gap and lower the energy.", "The band edges in HSE06 rest on its gap for the crystal, of 0.75 eV. In our tests on eight semiconductors of Ru or Ir, HSE06's gaps were 0.3 eV wider than measured on average, and r²SCAN's were the nearer in six.", "HSE06 was run on a mesh that is coarse for a slab with no gap, so its band edges are less sure.", "The cut breaks 5.5 Ir–S (2.49 Å) and 5.5 Sn–Ir (2.56 Å) bonds per nm², besides 5.5 Sn–S (3.25 Å) contacts, for the two new faces together.", "The remaining notes are on the crystal's structure and ground state.", "The crystal lies 110 meV per atom above another structure of this formula, one from our own calculations in space group P2_1/c too but with its atoms arranged differently.", "In r²SCAN, a gap as narrow as this crystal's is often half the real one, or less."]}, "run_times": {"this_property": ["The learned potential PET-OMat, first guess at the structure, which DFT may not use (12 atoms): 8 s on 4 vCPUs (Intel Xeon).", "The learned potential PET-OMat, screening and relaxations of candidate slabs, 3 runs (at most 128 atoms): from 44 s (1 face) to 5.8 min (14 faces) on 16 vCPUs, summing to 7.3 min.", "r²SCAN relaxation in a fixed cell, 8 runs (cell with vacuum): from 16 s (24 atoms, 16 k-points, 6 steps) to 2.7 min (36 atoms, 36 k-points, 12 steps) on 16 vCPUs, summing to 7.9 min.", "r²SCAN single point, 9 runs: from 15 s (24 atoms, 25 k-points, cell with vacuum) to 2.1 min (36 atoms, 81 k-points, cell with vacuum) on 16 vCPUs (Intel Xeon), summing to 7.2 min.", "r²SCAN single point, 3 runs: from 19 s (12 atoms, 150 k-points) to 63 s (24 atoms, 16 k-points, cell with vacuum) on 4 vCPUs (Intel Xeon), summing to 1.9 min.", "r²SCAN single point with band energies (36 atoms, 25 k-points, bands at 16 k-points, cell with vacuum): 32 s on 16 vCPUs (Intel Xeon).", "r²SCAN single point with band energies, 2 runs (12 atoms, bands at 1 k-point): 11 s (72 k-points) and 19 s (96 k-points) on 4 vCPUs (Intel Xeon).", "HSE06 single point with band energies (12 atoms, 72 k-points, bands at 5 k-points): 40 s on 16 vCPUs (AMD EPYC).", "HSE06 single point (12 atoms, 72 k-points): 80 s on 16 vCPUs (AMD EPYC).", "HSE06 single point, 3 runs (24 atoms, cell with vacuum): from 61 s (9 k-points) to 3.6 min (16 k-points) on 16 vCPUs (Intel Xeon), summing to 6.7 min.", "Together these used 8.6 vCPU-hours.", "These runs were for 3 cuts of its faces together."]}}